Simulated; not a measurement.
{"subject": "A step of wet etching: the Si–N bond of Si(NHSiH₃)₂(NH₂)–NHSiH₃, attacked in water by F⁻, with 3 further water molecules", "context": "The cluster is a free molecule that stands for one site of silicon nitride, with no lattice to hold it. The etchant is met in ammonium fluoride and buffered HF. Clusters and etchants are crossed systematically, so this needn't be a workable etch, and one step's rate isn't a film's etch rate.", "cluster_smiles": "N[Si:1](N[SiH3])(N[SiH3])[NH:2][SiH3]", "etchant_smiles": "[F-:3]", "numbered_atoms": "1 is the centre, 2 leaves it, and 3 or an atom like it attacks. Protons on N, O, S and halogens are free to move, so the names are of the starting forms.", "total_charge": -1, "method": {"search": "A learned potential (OrbMol-v2), with a correction for the solvent that we fitted to DFT, searched at random for the complexes, intermediates and saddles, with protons passing directly or by way of the other molecules. It kept only paths on which the named etchant breaks the named bond, though a water may bind the centre too, and which leave the cluster's other bonds whole. So an attack by another of the molecules, on another bond or on a capping group may be faster. Most of that search ran on a quicker network that we taught to copy the potential, which then refined the lowest. All structures are closed shells, so no path by way of radicals, or of the solid's own electrons and holes, was searched.", "structures_and_vibrations": "B3LYP-D4 in PySCF, in a C-PCM continuum of water with SMD's radii (but at least 2 Å for metals), then converged the lowest candidates, followed each saddle downhill to both its ends by relaxations in short steps, and gave the vibrations, by differences of its forces. Its basis is def2-SVP on H to F, and def2-TZVP on heavier atoms without the main groups' f functions, with diffuse functions on N, chalcogens and halogens. Every structure, vibration and energy here is from DFT or beyond. ", "energies": "Final energies are single points by PySCF, in the def2-TZVPD basis with density fitting, in SMD's continuum of water at 25 °C, with SMD18's radii for Br and I and at least 2 Å for each metal. Elements past Kr have def2's scalar-relativistic core potentials, and there is no other relativity, no spin–orbit coupling and no counterpoise correction. The second continuum is C-PCM, with 1.2 times the van der Waals radii (1.32 Å for H, and at least 2.4 Å for metals) and no surface tensions. The values in a vacuum are on the same structures. There most ions with two or more negative charges don't bind their last electrons, which only the basis holds in. CCSD(T) is a composite estimate of its basis limit in a vacuum, with ωB97M-V's solvation energy added: Hartree–Fock in quadruple zeta, MP2's correlation extrapolated from triple and quadruple zeta (both by PySCF), and Psi4's DLPNO-CCSD(T) less its local MP2 in triple zeta, with its normal cut-offs, but for a tight one on pairs and looser ones on triples. The bases are jun-cc-pV(n+d)Z for H, B to F and Al to Cl, cc-pwCVnZ for the d block, and aug-cc-pwCVnZ less its highest diffuse shell for the heavier p block, with core potentials from Cu on. The d block's outer cores and the heavier p block's d shells are correlated, and other cores are frozen. On 14 small reactions of ours, the local approximation was 0.014 eV (0.6% of their mean size) from canonical CCSD(T) on average, and at most 0.04 eV (3%), and bound every complex a little too weakly.", "charges_and_bond_orders": "Charges, Wiberg's bond orders (both in intrinsic atomic orbitals) and frontier levels are ωB97M-V's in SMD. Atoms are numbered by their lines in that point's own structure, and angles are in degrees.", "free_energies": "A free energy adds to each method's energy the zero-point and thermal terms of a rigid rotor and harmonic oscillator, with Grimme's free-rotor entropy for soft modes, at 1 mol/L. Each state is the lowest arrangement that was found for it, with no symmetry number or entropy of conformers, so values are for one bond. Changes of conformer and of hydrogen bonds, the moves of protons away from an intermediate's centre or within the reactants' and products' complexes, and a metal's uptake of water are all taken to be fast.", "barriers_and_rates": "The barrier is the largest rise in free energy along the path, from the separate reactants, their complex, or any intermediate that is reached before that rise's top. B3LYP-D4, with estimated thermal terms, judges which minima off the path are so reached. But where such a minimum seemed deep enough to raise the barrier, and its way in lay within about 30 kJ/mol of that top, ωB97M-V at 25 °C settles it for all methods. Every method's barrier is along the path that is lowest by ωB97M-V, which needn't be its own lowest. Rates are Eyring's, with no tunnelling or recrossing. The continuum is that of pure water at 25 °C at every temperature, which is a rough stand-in for a hot or concentrated bath, and its own entropy is counted in the energy. Bringing molecules together costs a gas's entropy here, so a barrier from the separate reactants probably grows too fast with temperature, by roughly 15 kJ/mol in 100 K, and these rates give no reliable activation energy."}, "known_errors": "These calculations missed their check against measurements, in every method. On 31 measured rates of molecules in water, ωB97M-V's barriers are 13 kJ/mol (17%) off on average, which is over a hundredfold in rate. It orders 49 of 53 clearly different pairs of molecules' rates rightly, but its differences are about as far off as the measured ones are large. Against 19 etch rates of Si, Ge and their compounds, each taken as one site's barrier, it's 27 kJ/mol (30%) off, and orders only 16 of 21 clear pairs rightly, so it doesn't predict selectivities. Its 22 activation energies are 30 kJ/mol (51%) too low on average. No molecule tested an oxidation, fluoride's attack on Si, or any bond of Si or Ge but Si–O, and nothing tested HfO₂, ZrO₂, a low-k film or any III–V compound but AlN. For Si–N bonds, ωB97M-V's barriers are 38 kJ/mol (40%) too low on average against six etch rates of silicon nitride, and they wrongly make it faster than silica in dilute HF. In our own tests, three new searches in place of the one, with an earlier and less thorough way of following them up, moved 102 barriers by 4 kJ/mol (6%) on average, 13 of them by over 10, and by at most 26. Converging and vibrating the structures again in a triple-zeta basis on every atom moved 21 smaller cases' barriers by 1.2 kJ/mol (1.4%) on average, and by at most 4. The forces leave out the grid's response. Adding it, on a finer grid, moved 34 structures' free energies by 0.3 kJ/mol on average (0.4% of a typical barrier), and by at most 3.", "separate_reactants": {"about": "The zero of every level is the cluster alone at 1 mol/L, and the etchant together with its waters at 1 mol/L, each in the continuum.", "cluster": {"centre": "Si2", "centre's_charge": 1.76, "centre's_neighbours": [{"atoms": "Si2–N7", "group": "NH(Si), which leaves", "length_ang": 1.724, "bond_order": 0.75, "charge": -1.2, "hydrogen_bonds_accepted": 0}, {"atoms": "Si2–N1", "group": "NH₂", "length_ang": 1.716, "bond_order": 0.82, "charge": -1.05, "hydrogen_bonds_accepted": 0, "angle_from_the_leaving_atom": 110}, {"atoms": "Si2–N3", "group": "NH(Si)", "length_ang": 1.729, "bond_order": 0.73, "charge": -1.2, "hydrogen_bonds_accepted": 0, "angle_from_the_leaving_atom": 106}, {"atoms": "Si2–N5", "group": "NH(Si)", "length_ang": 1.72, "bond_order": 0.76, "charge": -1.19, "hydrogen_bonds_accepted": 0, "angle_from_the_leaving_atom": 109}], "highest_filled_eV": -9.426, "lowest_empty_eV": 0.859}, "etchant_with_its_waters": {"molecules": "F⁻ + 3 H₂O", "highest_filled_eV": -11.043, "imaginary_modes_counted_as_real_per_cm": ["44i"]}}, "mechanism": "associative: the centre takes a new group, and the bond breaks afterwards", "lowest_path_found": [{"point": "the reactants' complex", "molecules": "Si₄H₁₄N₄ + F⁻ + 3 H₂O", "free_energy_at_25_C_kJ_per_mol": {"ωB97M-V": 20.1, "PBE0-D3(BJ)": 17.8, "r²SCAN-D4": 15.1, "LC-ωPBE-D3(BJ)": 22.4, "ωB97M-V in C-PCM": 25.5}, "energy_without_thermal_terms_by_ωB97M-V_kJ_per_mol": -41.9, "centre": "Si2", "centre's_charge": 1.75, "centre's_neighbours": [{"atoms": "Si2–N7", "group": "NH(Si), which leaves", "length_ang": 1.726, "bond_order": 0.75, "charge": -1.19, "hydrogen_bonds_accepted": 0}, {"atoms": "Si2–N1", "group": "NH₂", "length_ang": 1.732, "bond_order": 0.78, "charge": -1.01, "hydrogen_bonds_accepted": 1, "angle_from_the_leaving_atom": 115}, {"atoms": "Si2–N3", "group": "NH(Si)", "length_ang": 1.723, "bond_order": 0.75, "charge": -1.19, "hydrogen_bonds_accepted": 0, "angle_from_the_leaving_atom": 106}, {"atoms": "Si2–N5", "group": "NH(Si)", "length_ang": 1.711, "bond_order": 0.78, "charge": -1.2, "hydrogen_bonds_accepted": 0, "angle_from_the_leaving_atom": 108}], "imaginary_modes_counted_as_real_per_cm": ["4i"]}, {"point": "saddle 1", "what": "Between the two ends of its descents, Si2–F9 forms.", "unstable_mode_per_cm": "114i", "that_mode_mostly_changes": ["Si2–F9"], "free_energy_at_25_C_kJ_per_mol": {"ωB97M-V": 51.3, "PBE0-D3(BJ)": 56.2, "r²SCAN-D4": 46.8, "LC-ωPBE-D3(BJ)": 58.9, "ωB97M-V in C-PCM": 55.5}, "energy_without_thermal_terms_by_ωB97M-V_kJ_per_mol": -24.4, "centre": "Si2", "centre's_charge": 1.72, "centre's_neighbours": [{"atoms": "Si2–N7", "group": "NH(Si), which leaves", "length_ang": 1.731, "bond_order": 0.76, "charge": -1.18, "hydrogen_bonds_accepted": 0}, {"atoms": "Si2–N1", "group": "NH₂", "length_ang": 1.756, "bond_order": 0.73, "charge": -0.99, "hydrogen_bonds_accepted": 1, "angle_from_the_leaving_atom": 117}, {"atoms": "Si2–N3", "group": "NH(Si)", "length_ang": 1.775, "bond_order": 0.66, "charge": -1.18, "hydrogen_bonds_accepted": 0, "angle_from_the_leaving_atom": 100}, {"atoms": "Si2–N5", "group": "NH(Si)", "length_ang": 1.733, "bond_order": 0.76, "charge": -1.18, "hydrogen_bonds_accepted": 0, "angle_from_the_leaving_atom": 118}, {"atoms": "Si2–F9", "group": "F", "length_ang": 2.252, "bond_order": 0.19, "charge": -0.67, "hydrogen_bonds_accepted": 2, "angle_from_the_leaving_atom": 80}]}, {"point": "intermediate 1", "what": "an adduct", "molecules": "Si₄H₁₄N₄F⁻ + 3 H₂O", "free_energy_at_25_C_kJ_per_mol": {"ωB97M-V": 40.3, "PBE0-D3(BJ)": 44.9, "r²SCAN-D4": 32.3, "LC-ωPBE-D3(BJ)": 49.0, "ωB97M-V in C-PCM": 41.9}, "energy_without_thermal_terms_by_ωB97M-V_kJ_per_mol": -44.2, "centre": "Si2", "centre's_charge": 1.72, "centre's_neighbours": [{"atoms": "Si2–N7", "group": "NH(Si), which leaves", "length_ang": 1.771, "bond_order": 0.69, "charge": -1.15, "hydrogen_bonds_accepted": 1}, {"atoms": "Si2–N1", "group": "NH₂", "length_ang": 1.835, "bond_order": 0.63, "charge": -0.98, "hydrogen_bonds_accepted": 1, "angle_from_the_leaving_atom": 93}, {"atoms": "Si2–N3", "group": "NH(Si)", "length_ang": 1.755, "bond_order": 0.73, "charge": -1.17, "hydrogen_bonds_accepted": 0, "angle_from_the_leaving_atom": 118}, {"atoms": "Si2–N5", "group": "NH(Si)", "length_ang": 1.766, "bond_order": 0.71, "charge": -1.15, "hydrogen_bonds_accepted": 1, "angle_from_the_leaving_atom": 120}, {"atoms": "Si2–F9", "group": "F", "length_ang": 1.842, "bond_order": 0.36, "charge": -0.62, "hydrogen_bonds_accepted": 0, "angle_from_the_leaving_atom": 85}]}, {"point": "saddle 2", "what": "Between the two ends of its descents, H28 moves from O11 to N7.", "unstable_mode_per_cm": "644i", "that_mode_mostly_changes": ["O11–H28", "N7–H28"], "free_energy_at_25_C_kJ_per_mol": {"ωB97M-V": 71.0, "PBE0-D3(BJ)": 69.6, "r²SCAN-D4": 53.7, "LC-ωPBE-D3(BJ)": 77.2, "ωB97M-V in C-PCM": 74.5}, "energy_without_thermal_terms_by_ωB97M-V_kJ_per_mol": -4.8, "centre": "Si2", "centre's_charge": 1.74, "centre's_neighbours": [{"atoms": "Si2–N7", "group": "NH₂(Si), which leaves", "length_ang": 1.953, "bond_order": 0.47, "charge": -1.02, "hydrogen_bonds_accepted": 0}, {"atoms": "Si2–N1", "group": "NH₂", "length_ang": 1.757, "bond_order": 0.73, "charge": -1.0, "hydrogen_bonds_accepted": 1, "angle_from_the_leaving_atom": 91}, {"atoms": "Si2–N3", "group": "NH(Si)", "length_ang": 1.747, "bond_order": 0.73, "charge": -1.17, "hydrogen_bonds_accepted": 0, "angle_from_the_leaving_atom": 91}, {"atoms": "Si2–N5", "group": "NH(Si)", "length_ang": 1.749, "bond_order": 0.74, "charge": -1.17, "hydrogen_bonds_accepted": 0, "angle_from_the_leaving_atom": 92}, {"atoms": "Si2–F9", "group": "F", "length_ang": 1.769, "bond_order": 0.42, "charge": -0.63, "hydrogen_bonds_accepted": 0, "angle_from_the_leaving_atom": 179}], "other_changing_bonds": [{"atoms": "N7–H28", "length_ang": 1.198, "bond_order": 0.53}, {"atoms": "O11–H28", "length_ang": 1.344, "bond_order": 0.32}]}, {"point": "intermediate 2", "what": "an adduct", "molecules": "Si₄H₁₅N₄F + OH⁻ + 2 H₂O", "free_energy_at_25_C_kJ_per_mol": {"ωB97M-V": 68.8, "PBE0-D3(BJ)": 70.7, "r²SCAN-D4": 56.8, "LC-ωPBE-D3(BJ)": 76.6, "ωB97M-V in C-PCM": 70.8}, "energy_without_thermal_terms_by_ωB97M-V_kJ_per_mol": -14.7, "centre": "Si2", "centre's_charge": 1.74, "centre's_neighbours": [{"atoms": "Si2–N7", "group": "NH₂(Si), which leaves", "length_ang": 2.016, "bond_order": 0.42, "charge": -0.96, "hydrogen_bonds_accepted": 0}, {"atoms": "Si2–N1", "group": "NH₂", "length_ang": 1.751, "bond_order": 0.75, "charge": -1.01, "hydrogen_bonds_accepted": 1, "angle_from_the_leaving_atom": 89}, {"atoms": "Si2–N3", "group": "NH(Si)", "length_ang": 1.738, "bond_order": 0.75, "charge": -1.18, "hydrogen_bonds_accepted": 0, "angle_from_the_leaving_atom": 90}, {"atoms": "Si2–N5", "group": "NH(Si)", "length_ang": 1.747, "bond_order": 0.73, "charge": -1.17, "hydrogen_bonds_accepted": 0, "angle_from_the_leaving_atom": 91}, {"atoms": "Si2–F9", "group": "F", "length_ang": 1.748, "bond_order": 0.44, "charge": -0.63, "hydrogen_bonds_accepted": 0, "angle_from_the_leaving_atom": 179}]}, {"point": "saddle 3", "what": "Between the two ends of its descents, Si2–N7 breaks.", "unstable_mode_per_cm": "106i", "that_mode_mostly_changes": ["Si2–N7"], "free_energy_at_25_C_kJ_per_mol": {"ωB97M-V": 77.3, "PBE0-D3(BJ)": 83.0, "r²SCAN-D4": 69.8, "LC-ωPBE-D3(BJ)": 89.1, "ωB97M-V in C-PCM": 80.3}, "energy_without_thermal_terms_by_ωB97M-V_kJ_per_mol": 1.8, "centre": "Si2", "centre's_charge": 1.8, "centre's_neighbours": [{"atoms": "Si2–N7", "group": "NH₂(Si), which leaves", "length_ang": 2.58, "bond_order": 0.16, "charge": -1.0, "hydrogen_bonds_accepted": 0}, {"atoms": "Si2–N1", "group": "NH₂", "length_ang": 1.724, "bond_order": 0.8, "charge": -1.01, "hydrogen_bonds_accepted": 1, "angle_from_the_leaving_atom": 80}, {"atoms": "Si2–N3", "group": "NH(Si)", "length_ang": 1.713, "bond_order": 0.79, "charge": -1.18, "hydrogen_bonds_accepted": 0, "angle_from_the_leaving_atom": 82}, {"atoms": "Si2–N5", "group": "NH(Si)", "length_ang": 1.723, "bond_order": 0.75, "charge": -1.19, "hydrogen_bonds_accepted": 0, "angle_from_the_leaving_atom": 84}, {"atoms": "Si2–F9", "group": "F", "length_ang": 1.676, "bond_order": 0.53, "charge": -0.61, "hydrogen_bonds_accepted": 0, "angle_from_the_leaving_atom": 174}]}, {"point": "the products' complex", "molecules": "Si₃H₁₁N₃OF⁻ + SiH₅N + 2 H₂O", "free_energy_at_25_C_kJ_per_mol": {"ωB97M-V": 0.3, "PBE0-D3(BJ)": 8.5, "r²SCAN-D4": -11.2, "LC-ωPBE-D3(BJ)": 11.4, "ωB97M-V in C-PCM": 3.5}, "energy_without_thermal_terms_by_ωB97M-V_kJ_per_mol": -78.3, "centre": "Si2", "centre's_charge": 1.76, "centre's_neighbours": [{"atoms": "Si2–N7", "group": "NH₂(Si), which leaves", "length_ang": 3.611, "bond_order": 0, "charge": -1.05, "hydrogen_bonds_accepted": 0}, {"atoms": "Si2–N1", "group": "NH₃", "length_ang": 2.071, "bond_order": 0.37, "charge": -0.77, "hydrogen_bonds_accepted": 0}, {"atoms": "Si2–N3", "group": "NH(Si)", "length_ang": 1.75, "bond_order": 0.73, "charge": -1.18, "hydrogen_bonds_accepted": 0}, {"atoms": "Si2–N5", "group": "NH(Si)", "length_ang": 1.753, "bond_order": 0.71, "charge": -1.18, "hydrogen_bonds_accepted": 0}, {"atoms": "Si2–F9", "group": "F", "length_ang": 1.76, "bond_order": 0.43, "charge": -0.63, "hydrogen_bonds_accepted": 0}, {"atoms": "Si2–O12", "group": "O", "length_ang": 1.618, "bond_order": 0.87, "charge": -1.06, "hydrogen_bonds_accepted": 3}]}], "barrier": {"at_25_C_kJ_per_mol": {"ωB97M-V": 77.3, "PBE0-D3(BJ)": 83.0, "r²SCAN-D4": 69.8, "LC-ωPBE-D3(BJ)": 89.1, "ωB97M-V in C-PCM": 80.3}, "range_over_the_methods_kJ_per_mol": 19.3, "that_range_as_percent_of_ωB97M-V's_barrier": 25, "by_ωB97M-V_it_runs": "from the separate reactants to saddle 3", "its_parts_by_ωB97M-V_kJ_per_mol": {"energy_in_a_vacuum": -38.9, "the_continuum": 40.7, "zero_point_energy": 11.9, "thermal_enthalpy": -5.6, "minus_T_times_entropy": 69.1}, "the_same_rise_by_the_structures'_B3LYP-D4_kJ_per_mol": 93.6}, "rates": [{"celsius": 25, "barrier_by_ωB97M-V_kJ_per_mol": 77.3, "log10_of_the_rate_per_second_with_1_mol_per_L_of_etchant": {"ωB97M-V": -0.7, "PBE0-D3(BJ)": -1.7, "r²SCAN-D4": 0.6, "LC-ωPBE-D3(BJ)": -2.8, "ωB97M-V in C-PCM": -1.3}, "log10_of_the_dilute_rate_constant_from_the_separate_reactants_by_ωB97M-V_L_per_mol_s": -0.7}, {"celsius": 80, "barrier_by_ωB97M-V_kJ_per_mol": 89.7, "log10_of_the_rate_per_second_with_1_mol_per_L_of_etchant": {"ωB97M-V": -0.4, "PBE0-D3(BJ)": -1.2, "r²SCAN-D4": 0.7, "LC-ωPBE-D3(BJ)": -2.1, "ωB97M-V in C-PCM": -0.8}}], "net_reaction": {"about": "That bond's reaction with the neutral reagent, between separate molecules in the continuum with no explicit water, each at 1 mol/L but for water, which is pure. Against eight measured equilibria, ωB97M-V's net reactions are 28 kJ/mol (109%) too favourable for the four in which HF replaces a borate's OH, and 6 (47%) off on average for the rest. Against the NBS tables (Wagman et al., J. Phys. Chem. Ref. Data 11, Suppl. 2, 1982), ωB97M-V in SMD hydrates a lone HF 14 kJ/mol (43%) too weakly, and a water 4 kJ/mol (16%) too strongly, which by itself makes the side with HF too high.", "smiles": "F + N[Si](N[SiH3])(N[SiH3])N[SiH3] >> N[SiH3] + N[Si](F)(N[SiH3])N[SiH3]", "free_energy_at_25_C_kJ_per_mol": {"ωB97M-V": -82.4, "PBE0-D3(BJ)": -76.0, "r²SCAN-D4": -86.7, "LC-ωPBE-D3(BJ)": -74.7, "CCSD(T)": -81.3, "ωB97M-V in C-PCM": -83.8}, "energy_without_thermal_terms_by_ωB97M-V_kJ_per_mol": -71.7}, "other_saddles_or_held_points": {"about": "These are the structures' own B3LYP-D4 energies, with no thermal terms, above the reactants' complex. None is on the paths above.", "list": [{"between": ["intermediate 1", "an adduct"], "is_a_saddle": true, "energy_kJ_per_mol": 27.5, "changing_bonds_ang": ["N–H 1.35", "O–H 1.18"]}, {"between": ["an adduct", "an adduct"], "is_a_saddle": true, "energy_kJ_per_mol": 62.5, "changing_bonds_ang": ["Si–F 2.40"]}, {"between": ["the products' complex", "an adduct"], "is_a_saddle": true, "energy_kJ_per_mol": 62.8, "changing_bonds_ang": ["Si–N 2.43"]}, {"between": ["an adduct", "an adduct"], "is_a_saddle": true, "energy_kJ_per_mol": 72.9, "changing_bonds_ang": ["N–H 1.27", "O–H 1.24"]}, {"between": ["the reactants' complex", "an adduct"], "is_a_saddle": true, "energy_kJ_per_mol": 80.3, "changing_bonds_ang": ["Si–O 2.53"]}, {"between": ["an adduct", "an adduct"], "is_a_saddle": true, "energy_kJ_per_mol": 85.1, "changing_bonds_ang": ["Si–O 2.36", "O–H 1.51", "O–H 1.03"]}]}, "starts_in_the_search": 9982, "series": ["Si(NH₂)–NHSiH₃, with NH₂ or NHSiH₃ on the centre, in which what changes is the number of NHSiH₃ groups on the centre", "Si(NHSiH₃)₂(NH₂)–NHSiH₃ with each etchant"], "structures_ang": {"the separate cluster": ["N -1.683 1.967 0.838", "Si -0.598 0.756 0.290", "N 0.693 1.296 -0.725", "Si 1.184 0.576 -2.216", "N 0.126 0.011 1.661", "Si 1.791 -0.418 1.836", "N -1.451 -0.433 -0.621", "Si -1.485 -2.130 -0.303", "H -1.323 2.717 1.427", "H -2.371 2.342 0.186", "H 1.184 2.150 -0.459", "H 2.419 1.266 -2.667", "H 1.474 -0.873 -2.068", "H 0.166 0.707 -3.294", "H -0.473 -0.176 2.466", "H 2.691 0.764 1.925", "H 2.274 -1.250 0.705", "H 1.926 -1.196 3.094", "H -2.026 -0.116 -1.403", "H -2.265 -2.776 -1.390", "H -2.129 -2.464 0.996", "H -0.123 -2.722 -0.276"], "the reactants' complex": ["N 0.619 -1.714 1.656", "Si 0.858 -0.904 0.144", "N 2.046 0.327 0.351", "Si 1.868 1.992 -0.066", "N -0.625 -0.199 -0.337", "Si -1.295 -0.214 -1.925", "N 1.420 -1.909 -1.143", "Si 2.739 -1.559 -2.200", "F -2.421 1.039 1.579", "O -0.615 0.269 3.347", "O -2.118 3.306 0.350", "O -3.916 -0.965 0.866", "H 1.462 -2.030 2.139", "H -0.056 -2.480 1.658", "H 2.929 0.071 0.797", "H 0.873 2.707 0.778", "H 3.186 2.649 0.124", "H 1.442 2.167 -1.477", "H -1.211 0.250 0.382", "H -2.480 0.679 -1.933", "H -0.330 0.272 -2.945", "H -1.738 -1.566 -2.365", "H 0.956 -2.807 -1.288", "H 4.058 -1.564 -1.511", "H 2.767 -2.608 -3.252", "H 2.597 -0.233 -2.854", "H -0.155 -0.429 2.822", "H -1.313 0.596 2.726", "H -1.160 3.442 0.317", "H -2.228 2.435 0.823", "H -4.782 -0.842 1.282", "H -3.376 -0.179 1.156"], "saddle 1": ["N 0.819 -1.121 0.191", "Si 0.087 0.455 -0.064", "N -0.547 0.706 1.575", "Si -0.632 -0.320 2.948", "N 1.124 1.838 -0.188", "Si 1.732 2.748 1.139", "N -1.396 0.484 -0.957", "Si -2.978 0.344 -0.303", "F 0.870 0.079 -2.141", "O -0.270 -2.175 -2.978", "O -1.039 -3.095 -0.347", "O 3.465 0.035 -2.264", "H 1.465 -1.401 -0.544", "H 1.299 -1.235 1.084", "H -1.012 1.603 1.715", "H -1.118 0.474 4.106", "H -1.547 -1.484 2.780", "H 0.700 -0.890 3.292", "H 1.564 1.997 -1.091", "H 2.395 1.919 2.183", "H 0.690 3.553 1.833", "H 2.747 3.696 0.603", "H -1.315 0.424 -1.969", "H -3.929 0.295 -1.446", "H -3.375 1.488 0.561", "H -3.187 -0.891 0.503", "H -0.619 -2.554 -2.145", "H 0.161 -1.332 -2.691", "H -0.402 -2.376 -0.053", "H -1.912 -2.778 -0.070", "H 2.469 0.037 -2.240", "H 3.694 -0.522 -3.022"], "intermediate 1": ["N 1.820 0.641 -0.679", "Si 0.074 0.440 -0.150", "N -0.157 2.064 0.475", "Si -1.550 2.685 1.266", "N -0.489 0.019 -1.770", "Si -2.140 -0.017 -2.273", "N 0.474 -0.840 1.006", "Si -0.682 -1.920 1.704", "F -1.671 0.157 0.368", "O 0.497 -2.765 -1.987", "O 2.998 -1.664 -1.445", "O 1.420 0.778 3.196", "H 2.417 0.982 0.078", "H 2.563 -0.783 -1.149", "H 0.630 2.702 0.386", "H -2.774 2.760 0.425", "H -1.229 4.088 1.665", "H -1.920 1.968 2.516", "H 0.179 0.187 -2.522", "H -2.889 -1.189 -1.754", "H -2.128 -0.139 -3.761", "H -2.927 1.204 -1.956", "H 1.394 -1.257 0.867", "H -1.521 -1.277 2.746", "H 0.101 -2.993 2.386", "H -1.583 -2.609 0.744", "H 0.035 -1.906 -1.874", "H 1.432 -2.518 -1.798", "H 3.422 -2.016 -0.648", "H 1.198 1.680 2.919", "H 1.932 1.318 -1.437", "H 1.072 0.218 2.458"], "saddle 2": ["N 0.594 1.904 -0.373", "Si -0.499 0.535 -0.500", "N 0.181 -1.074 -0.517", "Si 0.617 -1.979 -1.914", "N -2.213 0.793 -0.736", "Si -3.015 0.948 -2.249", "N -0.692 0.457 1.442", "Si -1.565 -0.884 2.196", "F -0.321 0.578 -2.259", "O 3.231 0.915 -0.733", "O 1.610 0.457 2.522", "O 3.223 -1.105 1.232", "H 0.586 2.543 -1.166", "H 0.601 2.446 0.489", "H 0.506 -1.476 0.359", "H 1.709 -1.391 -2.736", "H -0.528 -2.237 -2.825", "H 1.109 -3.303 -1.437", "H -2.815 0.876 0.079", "H -2.914 -0.252 -3.122", "H -2.583 2.118 -3.061", "H -4.464 1.144 -1.952", "H -1.108 1.345 1.747", "H -1.936 -0.491 3.578", "H -0.662 -2.055 2.251", "H -2.795 -1.238 1.452", "H 2.306 1.253 -0.594", "H 0.394 0.464 1.949", "H 2.599 -0.521 1.794", "H 1.486 0.198 3.447", "H 4.052 -1.144 1.730", "H 3.308 0.175 -0.091"], "intermediate 2": ["N 0.363 2.196 -0.505", "Si -0.416 0.637 -0.668", "N 0.568 -0.795 -0.713", "Si 1.227 -1.522 -2.123", "N -2.157 0.528 -0.778", "Si -3.065 0.384 -2.236", "N -0.512 0.495 1.341", "Si -1.467 -0.832 2.068", "F -0.319 0.732 -2.410", "O 3.059 1.636 0.327", "O 2.034 0.240 2.327", "O 1.786 -2.275 1.847", "H 0.341 2.782 -1.338", "H 0.156 2.773 0.308", "H 0.872 -1.237 0.155", "H 2.156 -0.650 -2.893", "H 0.206 -2.021 -3.084", "H 2.017 -2.703 -1.672", "H -2.723 0.674 0.054", "H -2.686 -0.808 -3.038", "H -2.990 1.565 -3.138", "H -4.494 0.228 -1.845", "H -0.883 1.383 1.700", "H -0.965 -1.083 3.437", "H -1.345 -2.048 1.245", "H -2.877 -0.385 2.131", "H 2.761 1.119 1.136", "H 0.486 0.448 1.729", "H 1.937 -1.292 2.089", "H 2.146 0.507 3.250", "H 2.590 -2.546 1.380", "H 2.192 1.869 -0.086"], "saddle 3": ["N 0.421 2.394 -0.502", "Si -0.293 0.917 -1.032", "N 0.549 -0.571 -0.925", "Si 1.436 -1.342 -2.189", "N -2.013 0.827 -0.966", "Si -3.063 -0.273 -1.777", "N -0.452 0.605 1.524", "Si -1.704 -0.542 1.930", "F -0.009 1.136 -2.668", "O 3.078 1.671 0.492", "O 2.288 -0.118 2.256", "O 1.215 -2.341 1.576", "H 0.510 3.113 -1.221", "H 0.127 2.821 0.372", "H 0.604 -1.060 -0.031", "H 2.529 -0.496 -2.738", "H 0.586 -1.751 -3.338", "H 2.047 -2.566 -1.610", "H -2.467 1.570 -0.433", "H -2.247 -1.395 -2.298", "H -3.783 0.347 -2.924", "H -4.101 -0.803 -0.854", "H -0.664 1.535 1.893", "H -1.489 -1.166 3.265", "H -1.776 -1.634 0.934", "H -2.999 0.179 1.965", "H 2.815 0.999 1.199", "H 0.507 0.363 1.844", "H 1.693 -1.485 1.888", "H 2.553 -0.027 3.182", "H 1.885 -2.842 1.090", "H 2.218 1.935 0.094"], "the products' complex": ["N 1.241 1.621 0.232", "Si -0.321 0.546 -0.599", "N -0.579 1.889 -1.693", "Si -1.673 1.905 -3.018", "N 0.841 -0.706 -0.994", "Si 0.473 -2.204 -1.750", "N 1.124 -0.574 2.514", "Si 1.937 -2.019 2.055", "F -1.543 -0.363 -1.481", "O -1.051 2.486 2.478", "O -2.227 -1.763 1.426", "O -1.053 0.489 0.842", "H 2.020 1.830 -0.398", "H 0.907 2.513 0.606", "H -0.039 2.741 -1.567", "H -1.386 0.884 -4.062", "H -3.104 1.748 -2.641", "H -1.545 3.239 -3.673", "H 1.820 -0.575 -0.751", "H 1.725 -3.013 -1.759", "H -0.555 -3.006 -1.031", "H 0.025 -2.093 -3.165", "H 0.297 -0.254 1.986", "H 1.041 -3.087 1.530", "H 2.965 -1.776 1.008", "H 2.635 -2.542 3.259", "H -1.876 2.965 2.317", "H -1.064 1.709 1.817", "H -1.774 -0.888 1.173", "H 1.003 -0.398 3.510", "H -1.876 -2.407 0.793", "H 1.616 1.099 1.033"]}, "run_times": ["search by a learned potential (OrbMol-v2) plus a model of solvation (32 atoms): 830 s on 32 vCPUs (Intel Xeon).", "convergence of saddles, with the descents to their ends, by B3LYP-D4 in C-PCM water, in PySCF, 9 runs (32 atoms): 640 to 947 s each on 16 vCPUs (AMD EPYC, Intel Xeon).", "relaxation of the lowest candidates by B3LYP-D4 in C-PCM water, in PySCF, 4 runs (32 atoms): 526 to 698 s each on 16 vCPUs (Intel Xeon).", "vibrations by B3LYP-D4 in C-PCM water, in PySCF, 7 runs (32 atoms): 741 to 1,449 s each on 32 vCPUs (AMD EPYC, Intel Xeon).", "search by a learned potential (OrbMol-v2) plus a model of solvation, 3 runs (10 to 22 atoms): 170 to 445 s each on 16 vCPUs (AMD EPYC, Intel Xeon).", "relaxation of the lowest candidates by B3LYP-D4 in C-PCM water, in PySCF, 2 runs (17 to 22 atoms): 163 to 413 s each on 8 vCPUs (AMD EPYC).", "vibrations by B3LYP-D4 in C-PCM water, in PySCF, 2 runs (17 to 22 atoms): 304 to 444 s each on 16 vCPUs (AMD EPYC).", "relaxation of the lowest candidates by B3LYP-D4 in C-PCM water, in PySCF, 3 runs (2 to 10 atoms): 12 to 149 s each on 4 vCPUs (AMD EPYC, Intel Xeon).", "vibrations by B3LYP-D4 in C-PCM water, in PySCF, 3 runs (2 to 10 atoms): 7 to 75 s each on 4 vCPUs (AMD EPYC, Intel Xeon).", "search by a learned potential (OrbMol-v2) plus a model of solvation, 2 runs (2 to 7 atoms): 11 to 22 s each on 4 vCPUs (AMD EPYC).", "def2-TZVPD single points in PySCF, in four functionals in SMD water, and in ωB97M-V also in C-PCM and a vacuum, 7 runs (32 atoms): 707 to 998 s each on 8 vCPUs (AMD EPYC).", "def2-TZVPD single points in PySCF, in four functionals in SMD water, and in ωB97M-V also in C-PCM and a vacuum, 5 runs (2 to 22 atoms): 11 to 417 s each on 4 vCPUs (AMD EPYC, Intel Xeon)."]}